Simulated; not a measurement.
{"formula": "NiCu2Zn2", "space_group": "Cmmm", "property": "orbital make-up of the electronic states", "method": {"name": "r²SCAN, with Löwdin's projections of the states", "program": "our DFT code", "known_error": "In our tests on 61 crystals, our DFT code and VASP agreed within 0.05 eV on a centre and 1 point on a share nine times in ten, but another choice of orbitals often changes a share by 10 to 60% of itself, and typically moves a centre by 0.1 eV, or by 0.3 for an early metal's d and 0.7 for a metal's p."}, "notes": ["Our DFT code projects the states on free atoms' orbitals, made orthogonal by Löwdin's method, and our own script averages over energy, so counts and shares are approximate.", "A shell's centre is the mean energy of the middle 80% of its filled states, over all its element's atoms, and its marks are the means around their 10% and 90% points. Its count includes its share of the bonds, so a formally empty shell has one too.", "In our tests against measurement (in arXiv:1505.05245 and arXiv:2007.11150), r²SCAN put the d states of Zn and Cd 1.6 to 3.2 eV too high.", "Energies are from the Fermi level, and states are counted down to −12 eV, or −17 for Zn 3d. A shell may have gaps between its marks, so its centre is a mean and needn't be a level. Weight in a distant band can pull a mark far out, and the centre too.", "Densities of states are of both spins, and are converged to about 5%, except beside narrow peaks and in dips. Those at the Fermi level are averaged over about 0.1 eV, so beside a steep edge they take in its tail."], "caution": "Some of these results are doubtful; see the notes after them.", "values": {"filled_shells": {"Ni 3d": {"electrons_per_atom": 9.1, "centre_eV": -1.88, "lower_mark_eV": -3.5, "upper_mark_eV": -0.9}, "Cu 3d": {"electrons_per_atom": 9.8, "centre_eV": -3.17, "lower_mark_eV": -4.3, "upper_mark_eV": -2.2}, "Zn 3d": {"electrons_per_atom": 10.0, "centre_eV": -7.76, "lower_mark_eV": -8.3, "upper_mark_eV": -7.1}}, "states_at_the_fermi_level_per_eV_per_atom": 0.26, "mean_states_per_eV_per_atom_in_ranges_from_the_fermi_level": {"−1.5 to 0 eV": 0.69, "−0.3 to 0 eV": 0.27, "0 to 0.3 eV": 0.33, "0 to 1.5 eV": 0.3}, "shares_at_the_fermi_level_percent": {"Ni 3d": 26, "Cu 3d": 10, "Zn 3d": 1, "the rest": 63}, "states_at_the_fermi_level_per_eV_per_atom_of_its_element": {"Ni 3d": 0.33, "Cu 3d": 0.063, "Zn 3d": 0.008}}, "structure": {"cell": {"a": 2.595, "b": 18.412, "c": 2.557}, "sites": [["Ni", "2a", 0, 0, 0], ["Cu", "4i", 0, 0.1933, 0], ["Zn", "4j", 0, 0.4069, 0.5]], "relaxed_in": "r²SCAN", "starting_structure": "a calculated one from the Alexandria database"}, "ground_state": {"method": "r²SCAN", "program": "our DFT code", "energy_above_hull_meV_per_atom": 93, "magnetic_order": "none"}, "notes_on_the_results": {"notes": ["Within 1.5 eV of the Fermi level the density of states, per eV and atom and averaged over about 0.1 eV, is highest (1.43) at −1.20 eV. Within 1.5 eV of the Fermi level it is lowest (0.26) at −0.05 eV.", "The rest of the states lies in shells that aren't named, such as most elements' outer s, or in no orbital, as between the atoms. At the Fermi level it is so large that the named shells are a poor description. Most metals' empty p shells aren't projected on, so their neighbours' counts and shares take in part of that weight."]}, "run_times": {"this_property": ["Our DFT code, r²SCAN single point with density of states (5 atoms, 14×14×14 k-mesh, 16,250-point k-mesh for the density of states): 55 s on 16 vCPUs (Intel Xeon)."]}}